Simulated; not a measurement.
{"formula": "TiCrRuGa", "space_group": "F-43m", "property": "magnetic ground state among collinear orders", "method": {"name": "r²SCAN", "program": "dft", "known_error": "On metals of V to Ni other than oxides and halides in our tests, it told rightly whether a magnet has a net moment or is an antiferromagnet in 82 of 96, made strong magnets' net moments 14% too large on average, and gave moments to 13 of 22 that have no magnetic order. Its competing phases and elements may have used any of our builds. Put on one zero, their energies agreed within 0.13 meV per atom in nine of ten, but about one magnetic run in fifty ended in another state."}, "notes": ["The moments are spins alone, and a site's is that within a sphere whose radius is about 0.4 of its atom's shortest bond.", "Moments that are too large can reverse the polarisation's sign, as they do in iron.", "In our tests r²SCAN made most magnetic metals' net moments too large, a few by over half. A weak moment can be several times too large, and even a large one may not be real."], "caution": "Some of these results are doubtful; see the notes after them.", "structure": {"cell": {"a": 6.089}, "sites": [["Ti", "4a", 0, 0, 0], ["Cr", "4c", 0.25, 0.25, 0.25], ["Ru", "4d", 0.75, 0.75, 0.75], ["Ga", "4b", 0.5, 0.5, 0.5]], "relaxed_in": "r²SCAN", "starting_structure": "a calculated one from the Open Quantum Materials Database"}, "values": {"magnetic_order": "ferromagnetic", "kind_of_order_is_decided_in_this_method": true, "net_moment_μB_per_formula_unit": 2.99, "magnetisation_T": 0.62, "site_moments_μB": {"Ti": -0.24, "Cr": 3.02, "Ru": 0.09, "Ga": -0.05}, "list_of_orders": [{"order": "parallel spins", "energy_meV_per_magnetic_atom": 0}, {"order": "spins opposed in 1/4 of the Cr–Cr pairs at 4.31 Å and half at 6.09 Å", "energy_meV_per_magnetic_atom": 64}, {"order": "spins opposed in half of the Cr–Cr pairs at 4.31 Å and all at 6.09 Å", "energy_meV_per_magnetic_atom": 103}, {"order": "spins opposed in 2/3 of the Cr–Cr pairs at 4.31 Å and 1/3 at 6.09 Å", "energy_meV_per_magnetic_atom": 202}]}, "ground_state": {"method": "r²SCAN", "program": "dft", "energy_above_hull_meV_per_atom": 0}, "notes_on_the_results": {"notes": ["By their coarse meshes of k-points, the list's energies can be several meV off.", "The polarisation is averaged over about 0.1 eV, and is negative since it favours the minority spin.", "This is the lowest state found from five collinear starts. The list's distances and energies, per Cr, are from rougher runs with fewer k-points, on the structure relaxed from parallel spins. With the two compared states relaxed and with the full k-points, the best other state of short period (spins opposed in half of the pairs at 4.31 Å and all at 6.09 Å) lies 101 meV per Cr higher. An order that turns over less often, as with two layers up and two down, or unevenly, as with one spin in four, lies closer to parallel spins, at +64 meV per Cr in the rougher runs, but isn't counted as the best other state. The list leaves out further states, from +239 up.", "The minority spin has a gap of 0.78 eV, with the Fermi level within 0.05 eV of its upper edge."]}}